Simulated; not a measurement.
{"film": "amorphous In–Ga–Zn oxide (In:Ga:Zn = 1:3:6)", "defect": "one added H", "method": "Plane-wave PAW DFT in VASP 6.6.1, with the potentials In_d, Ga_d_GW, Zn, O and H, at 450 eV, in a periodic amorphous cell of about 72 metal atoms, made self-consistent at the one k-point (¼, ¼, ¼). Each run begins with a rough one in PBEsol, which in a charged cell gives a BRMIX warning, as it starts from neutral atoms. Every run is a single point at a structure that r²SCAN relaxed in our DFT code, in a cell that a learned potential had quenched. A defect's structure is a minimum from a search about one site. It needn't be the lowest there, nor its charge the stable one. The cell has one defect for about 100 O, and a uniform background cancels any charge. Its O are matched to the perfect film's by the least movement, which also names any vacant site, and a distance from the defect is from the nearest of that site and its H. r²SCAN and LAK are meta-GGAs, and HSE06 is a screened hybrid. A quadrupole coupling, as NMR sees it, is C_Q = eQV_zz/h, where V_zz is the largest principal value in size of the electric field gradient at the nucleus, with the atoms at rest and no spin. η is that tensor's asymmetry, from 0 to 1, and near 1 the sign of C_Q means little. Q is 2.85783 for ²H, −25.58 for ¹⁷O, 772 for ¹¹⁵In, 107 for ⁷¹Ga and 122 for ⁶⁷Zn, in mb (Pyykkö, Mol. Phys. 116, 1328, 2018), the last good to 8%. The cores are frozen, so their polarisation is left out. The atoms described are any H, any hydroxyl's O, the nearest metal to any H on metal and, where electrons are trapped, the nearby metal or pair of metals whose spheres gain most s electrons in r²SCAN. Beside an H, those must also match the metals that hold the electrons in our DFT code. If that leaves no O or no metal, the most changed one is added, which is that within 4 Å whose 1s level the defect moves most, up or down. In, Ga and Zn count as bonded to O within 2.65, 2.35 and 2.5 Å, and to H within 2.45, 2.2 and 2.25, and H to O within 1.3.", "film's_making": "The film is modelled by 8 cubic, periodic and stoichiometric cells of 154 atoms, with no surface and no hydrogen of their own. A learned potential cooled each from a melt, at 10 K/ps from 1,900 to 700 K, at no pressure. r²SCAN relaxed the cells to zero pressure, though a cube keeps a shear stress of about 1 GPa, and aged them: it put a vacancy (neutral, and +2) or a proton at each O, or a hydride beside each metal atom, relaxed, undid that and relaxed again, and kept any form that was over 0.04 eV lower with no O–O or metal–metal bond. A wider search can still find lower ones. A sputtered or ALD film isn't made so, and its structure may differ.", "known_errors": "Against PySCF's r²SCAN with all electrons in 11 small molecules, the gradients at In, Ga and Zn were on average 10 to 12% too small with the usual potentials, and 2 to 4% with semicore ones, which free the next s and p shells. With either they were about 4% too small at O, and 3% too large at H. In four cells of amorphous InGaZnO₄, semicore potentials raised In's by 10%, Ga's by 9% and Zn's by 4%. No value here is corrected for that. In five defects' cells with the usual potentials, a cutoff of 600 eV or four k-points moved an element's in r²SCAN by under 1% on average. No larger cell was tried, and no second code has repeated a film.", "lab_check": "Against seven measured couplings of Zn, Ga and O in crystalline oxides and hydroxides, r²SCAN's median miss was 20%, which misses our bar of 15%, LAK's 20% and HSE06's 18%. r²SCAN's were 20 to 26% too small at three Ga, 43% at the one Zn, and up to 17% too large at three O. With semicore potentials, which we tried afterwards, its median miss was 18%. We found none at In or H, or in a film.", "series": "Quadrupole couplings: added H atoms in amorphous In–Ga–Zn oxide (In:Ga:Zn = 1:3:6)", "cell": {"name": "cell 4, site 108", "atoms_with_no_defect": "In7 Ga21 Zn42 O84", "side_Å": 12.47, "film's_density_g/cm³": 5.44}, "charge": "−1", "hydrogen_is": "H on metal", "atoms_within_4_Å_of_the_defect_or_described_below,_by_their_numbers_in_this_cell,_xyz_in_Å": "H 154: 0.00 0.00 0.00; Ga 12: 0.92 -1.27 0.31; Zn 43: 0.36 1.59 -1.09; Zn 35: -1.39 0.97 1.16; O 138: -0.09 0.27 -2.52; O 82: -2.44 -0.68 0.70; O 95: -1.00 2.48 0.01; O 127: 2.17 -0.66 1.50; O 108: 0.01 -2.29 1.65; O 115: 1.55 -2.19 -1.13; O 140: -0.17 1.09 2.73; O 148: -1.31 -2.28 -1.53; O 90: 2.26 1.95 -0.64; Zn 60: 0.24 -1.75 -2.66; Zn 62: 3.17 0.66 0.50; Zn 44: -2.88 -1.23 -1.16; Zn 37: -1.95 -2.19 1.83; In 0: 1.12 -0.62 3.33; Zn 41: -1.73 0.92 -3.25; O 126: 2.23 2.53 2.09", "about_this_form": ["The perfect film here is a lower form of the cell, to which the search for this defect led.", "This form came from a search for H on metal, which usually isn't the lowest at this charge: in r²SCAN a hydroxyl beside a metal–metal bond is often lower."], "nuclei": [{"nucleus": "²H of atom 154", "is": "an H on metal", "neighbours_(and_how_many_O_each_metal_has)": "Ga at 1.60 Å (3 O), Zn at 1.96 Å (4 O), Zn at 2.06 Å (4 O); nearest O at 2.53 and 2.63 Å", "C_Q_MHz": {"r²SCAN": 0.074, "LAK": 0.076, "HSE06": 0.075}, "η": {"r²SCAN": 0.31, "LAK": 0.31, "HSE06": 0.33}}, {"nucleus": "¹⁷O of atom 148", "is": "the most changed O within 4 Å", "neighbours_(and_how_many_O_each_metal_has)": "Ga at 1.80 Å (4 O), Zn at 1.93 Å (4 O), Zn at 1.99 Å (4 O)", "from_the_defect_Å": 3.05, "in_the_perfect_film": "Ga at 1.87 Å (4 O), Ga at 1.96 Å (4 O), Zn at 2.03 Å (4 O), Zn at 2.26 Å (5 O)", "moved_from_there_Å": 0.5, "in_the_perfect_film_in_r²SCAN": {"C_Q_MHz": -3.42, "η": 0.83}, "C_Q_MHz": {"r²SCAN": 4.79, "LAK": 4.49, "HSE06": 4.93}, "η": {"r²SCAN": 0.73, "LAK": 0.77, "HSE06": 0.73}}, {"nucleus": "⁷¹Ga of atom 12", "is": "the nearest metal to an H on metal", "neighbours": "O at 1.82, 1.83 and 1.91 Å; H at 1.60 Å; nearest metal Zn at 2.97 Å", "from_the_defect_Å": 1.6, "in_the_perfect_film": "O at 1.83, 1.84, 1.90 and 1.96 Å; nearest metal Zn at 2.80 Å", "moved_from_there_Å": 0.64, "in_the_perfect_film_in_r²SCAN": {"C_Q_MHz": 32.3, "η": 0.49}, "C_Q_MHz": {"r²SCAN": 16.3, "LAK": 16.5, "HSE06": 17.0}, "η": {"r²SCAN": 0.62, "LAK": 0.61, "HSE06": 0.64}}], "other_atoms_within_4_Å": {"columns": "the atom (and its neighbours), its distance from the defect in Å, C_Q in MHz in the perfect film in r²SCAN, the same here in r²SCAN, LAK and HSE06, and η here in r²SCAN", "rows": ["Zn 43 (4 O and 1 H, was 4 O) 1.96 27.4 20.9 21.3 21.3 0.09", "Zn 35 (4 O and 1 H, was 4 O) 2.06 16.0 -11.6 -11.7 -12.0 0.58", "O 138 (Zn4) 2.53 1.59 1.55 1.50 1.54 0.04", "O 82 (Zn4) 2.63 1.43 1.20 1.17 1.17 0.39", "O 95 (GaZn2) 2.67 4.96 -4.66 -4.43 -4.83 0.93", "O 127 (InGaZn) 2.72 -4.28 3.93 3.62 4.16 0.58", "O 108 (InGa2Zn) 2.83 3.02 3.15 3.01 3.26 0.24", "O 115 (InGaZn) 2.91 6.30 6.38 5.98 6.60 0.47", "O 140 (InGaZn2) 2.95 -3.29 -3.32 -3.26 -3.38 0.74", "O 90 (GaZn3) 3.05 -2.02 2.54 2.44 2.61 0.85", "Zn 60 (4 O, was 5 O) 3.19 -20.7 -18.5 -18.8 -19.2 0.43", "Zn 62 (4 O) 3.28 -18.3 18.7 19.1 18.9 0.37", "Zn 44 (4 O) 3.34 -16.8 -12.9 -13.0 -13.3 0.65", "Zn 37 (4 O) 3.45 -16.9 -13.3 -13.4 -13.8 0.86", "In 0 (6 O) 3.57 309 324 320 342 0.08", "Zn 41 (4 O) 3.80 14.0 16.5 16.8 16.9 0.40", "O 126 (GaZn2) 3.97 4.91 4.97 4.73 5.08 0.17"]}, "run_times": ["r²SCAN ground state, with core levels and field gradients, in VASP, 2 runs (154 to 155 atoms): 429 to 584 s each on 16 vCPUs (Intel Xeon).", "LAK ground state, with core levels and field gradients, in VASP (155 atoms): 924 s on 16 vCPUs (Intel Xeon).", "HSE06 ground state, with core levels and field gradients, in VASP (155 atoms): 3,042 s on 16 vCPUs (AMD EPYC)."]}